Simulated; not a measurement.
{"material": "amorphous InLaO₃ on GaN", "family": "amorphous insulators on GaN and silicon carbide", "design": {"channel": "GaN", "host": "La", "guest": "In", "share": 0.5, "nitrogen": 0}, "what": "one periodic stack of amorphous InLaO₃ and GaN(0001), with two interfaces", "formula": "Ga120In21La21H18N120O72", "method": "Quenched from the melt with the learned potential PET-MAD, and partly relaxed in r²SCAN with the channel's inner planes held. The barriers use this stack's line-up, HSE06 edges for the channel, and dielectric-dependent PBE0 edges for the vibrating glass. The channel is two mirrored halves, whose backs are capped with hydrogen and face each other across a gap.", "check_against_measurements": {"summary": "Barriers for holes were compared with 18 photoemission values from three groups, mostly of simple oxides on GaN. A change of insulator within one group's values was 0.63 eV off, against 1.03 eV for predicting no change, but among the metal oxides alone it was hardly better than predicting no change. Barriers for electrons failed the same check (1.6 eV off, no better than no change), and oxynitrides, the interface's own dipole and the other properties are unchecked.", "properties": {"barrier for holes": {"bar": "missed, with an error in a change of 0.63 eV, where 0.5 was allowed and predicting no change gives 1.03", "least_change_taken_as_resolved": "0.65 eV"}}, "failed": {"barrier for electrons": "an error in a change of 1.63 eV, against a bar of 0.50 and 1.60 for predicting no change"}}, "known_limit": "Against 12 measured cases on GaN and SiC, ten of this method's conduction edges were within about 0.8 eV, as often high as low. MgO's was about 3 eV too low, and that of an oxide of Al and Ti 1.5 eV too high. So a change in the barrier for electrons between insulators was no better than predicting none.", "caveats": ["By our own rule, a cell is partly crystallised if its cations' strongest Bragg peak is over half a perfect crystal's. Glassy ones have 0.15 to 0.4 of it, and some lie between.", "The hybrid's gaps of these glasses can miss those of real films by about 2 eV either way. Silica's is 9.9 eV against a measured 8.9 (Afanas'ev and Stesmans, 2000), and MgO's barriers on GaN are 2.3 eV for holes and 0.1 for electrons, against a measured 1.2 and 2.8 (Supardan and colleagues, 2019)."], "against_photoemission": "This very pair wasn't compared. In the check's La₂O₃ on GaN, the barrier for holes is 0.97 eV below one group's measured value. This design may miss by another amount.", "quench_ps": 13.8, "partly_crystallised": false, "strongest_bragg_peak_of_the_cations": 0.286, "barriers_ev": {"electrons": -0.221, "holes": 0.897}, "r2scan_gap_at_one_k_point_ev": 1.747, "largest_force_left_ev_angstrom": 1.182, "structure_from_learned_potential": {"lattice_angstrom": [[9.567, 5.524, 0.0], [-9.567, 5.524, 0.0], [0.0, 0.0, 47.798]], "sites_fractional": [["Ga", 0.0049, 0.5008, 0.5891], ["Ga", 0.1667, 0.8327, 0.5862], ["Ga", 0.9999, 0.9974, 0.5876], ["Ga", 0.1654, 0.3286, 0.5901], ["Ga", 0.3339, 0.6652, 0.5886], ["Ga", 0.3278, 0.1604, 0.5863], ["Ga", 0.4984, 0.4988, 0.5857], ["Ga", 0.6647, 0.8343, 0.5847], ["Ga", 0.4967, 0.9985, 0.5852], ["Ga", 0.6565, 0.3272, 0.588], ["Ga", 0.8304, 0.6645, 0.5881], ["Ga", 0.8336, 0.1686, 0.5877], ["N", 0.1673, 0.6655, 0.5736], ["N", 0.331, 0.9973, 0.572], ["N", 0.1618, 0.1646, 0.5734], ["N", 0.3282, 0.4963, 0.5742], ["N", 0.496, 0.8307, 0.5723], ["N", 0.4951, 0.3301, 0.5726], ["N", 0.6671, 0.6667, 0.5729], ["N", 0.8353, 0.0027, 0.5736], ["N", 0.667, 0.1663, 0.5736], ["N", 0.8315, 0.4962, 0.5753], ["N", 0.9975, 0.8306, 0.5737], ["N", 0.0012, 0.3327, 0.5746], ["Ga", 0.1669, 0.6661, 0.5333], ["Ga", 0.3329, 0.9998, 0.5322], ["Ga", 0.1658, 0.167, 0.5332], ["Ga", 0.3317, 0.4992, 0.5335], ["Ga", 0.4986, 0.8323, 0.5324], ["Ga", 0.4995, 0.3326, 0.5326], ["Ga", 0.6672, 0.6665, 0.5326], ["Ga", 0.8344, 0.0011, 0.533], ["Ga", 0.6673, 0.1671, 0.533], ["Ga", 0.8335, 0.4994, 0.534], ["Ga", 0.9995, 0.8331, 0.5331], ["Ga", 0.0008, 0.3336, 0.5338], ["N", 0.0, 0.5, 0.5193], ["N", 0.1667, 0.8333, 0.5193], ["N", 0.0, 0.0, 0.5193], ["N", 0.1667, 0.3333, 0.5193], ["N", 0.3333, 0.6667, 0.5193], ["N", 0.3333, 0.1667, 0.5193], ["N", 0.5, 0.5, 0.5193], ["N", 0.6667, 0.8333, 0.5193], ["N", 0.5, 0.0, 0.5193], ["N", 0.6667, 0.3333, 0.5193], ["N", 0.8333, 0.6667, 0.5193], ["N", 0.8333, 0.1667, 0.5193], ["Ga", 0.0, 0.5, 0.4783], ["Ga", 0.1667, 0.8333, 0.4783], ["Ga", 0.0, 0.0, 0.4783], ["Ga", 0.1667, 0.3333, 0.4783], ["Ga", 0.3333, 0.6667, 0.4783], ["Ga", 0.3333, 0.1667, 0.4783], ["Ga", 0.5, 0.5, 0.4783], ["Ga", 0.6667, 0.8333, 0.4783], ["Ga", 0.5, 0.0, 0.4783], ["Ga", 0.6667, 0.3333, 0.4783], ["Ga", 0.8333, 0.6667, 0.4783], ["Ga", 0.8333, 0.1667, 0.4783], ["N", 0.1667, 0.6667, 0.4649], ["N", 0.3333, 1.0, 0.4649], ["N", 0.1667, 0.1667, 0.4649], ["N", 0.3333, 0.5, 0.4649], ["N", 0.5, 0.8333, 0.4649], ["N", 0.5, 0.3333, 0.4649], ["N", 0.6667, 0.6667, 0.4649], ["N", 0.8333, 1.0, 0.4649], ["N", 0.6667, 0.1667, 0.4649], ["N", 0.8333, 0.5, 0.4649], ["N", 0.0, 0.8333, 0.4649], ["N", 1.0, 0.3333, 0.4649], ["Ga", 0.1667, 0.6667, 0.424], ["Ga", 0.3333, 1.0, 0.424], ["Ga", 0.1667, 0.1667, 0.424], ["Ga", 0.3333, 0.5, 0.424], ["Ga", 0.5, 0.8333, 0.424], ["Ga", 0.5, 0.3333, 0.424], ["Ga", 0.6667, 0.6667, 0.424], ["Ga", 0.8333, 1.0, 0.424], ["Ga", 0.6667, 0.1667, 0.424], ["Ga", 0.8333, 0.5, 0.424], ["Ga", 0.0, 0.8333, 0.424], ["Ga", 1.0, 0.3333, 0.424], ["N", 0.0, 0.5, 0.4106], ["N", 0.1667, 0.8333, 0.4106], ["N", 0.0, 0.0, 0.4106], ["N", 0.1667, 0.3333, 0.4106], ["N", 0.3333, 0.6667, 0.4106], ["N", 0.3333, 0.1667, 0.4106], ["N", 0.5, 0.5, 0.4106], ["N", 0.6667, 0.8333, 0.4106], ["N", 0.5, 0.0, 0.4106], ["N", 0.6667, 0.3333, 0.4106], ["N", 0.8333, 0.6667, 0.4106], ["N", 0.8333, 0.1667, 0.4106], ["Ga", 0.0, 0.5, 0.3697], ["Ga", 0.1667, 0.8333, 0.3697], ["Ga", 0.0, 0.0, 0.3697], ["Ga", 0.1667, 0.3333, 0.3697], ["Ga", 0.3333, 0.6667, 0.3697], ["Ga", 0.3333, 0.1667, 0.3697], ["Ga", 0.5, 0.5, 0.3697], ["Ga", 0.6667, 0.8333, 0.3697], ["Ga", 0.5, 0.0, 0.3697], ["Ga", 0.6667, 0.3333, 0.3697], ["Ga", 0.8333, 0.6667, 0.3697], ["Ga", 0.8333, 0.1667, 0.3697], ["N", 0.1667, 0.6667, 0.3563], ["N", 0.3333, 1.0, 0.3563], ["N", 0.1667, 0.1667, 0.3563], ["N", 0.3333, 0.5, 0.3563], ["N", 0.5, 0.8333, 0.3563], ["N", 0.5, 0.3333, 0.3563], ["N", 0.6667, 0.6667, 0.3563], ["N", 0.8333, 1.0, 0.3563], ["N", 0.6667, 0.1667, 0.3563], ["N", 0.8333, 0.5, 0.3563], ["N", 0.0, 0.8333, 0.3563], ["N", 1.0, 0.3333, 0.3563], ["H", 0.3333, 1.0, 0.3349], ["H", 0.1667, 0.1667, 0.3349], ["H", 0.3333, 0.5, 0.3349], ["H", 0.5, 0.8333, 0.3349], ["H", 0.6667, 0.6667, 0.3349], ["H", 0.6667, 0.1667, 0.3349], ["H", 0.8333, 0.5, 0.3349], ["H", 0.0, 0.8333, 0.3349], ["H", 1.0, 0.3333, 0.3349], ["Ga", 0.0053, 0.4946, 0.998], ["Ga", 0.1612, 0.8243, 0.9993], ["Ga", 0.9993, 0.999, 0.0003], ["Ga", 0.1842, 0.325, 0.9975], ["Ga", 0.3358, 0.671, 0.9989], ["Ga", 0.3329, 0.1623, 0.001], ["Ga", 0.5029, 0.5088, 0.9995], ["Ga", 0.675, 0.8374, 0.9974], ["Ga", 0.4975, 0.004, 0.0049], ["Ga", 0.6664, 0.3396, 0.9994], ["Ga", 0.835, 0.6643, 0.0099], ["Ga", 0.8374, 0.1646, 0.9984], ["N", 0.1664, 0.6622, 0.0132], ["N", 0.326, 0.9893, 0.0151], ["N", 0.1661, 0.1571, 0.0153], ["N", 0.3359, 0.5042, 0.0127], ["N", 0.5074, 0.8385, 0.0124], ["N", 0.5001, 0.3383, 0.0134], ["N", 0.6692, 0.6699, 0.0142], ["N", 0.8335, 0.9995, 0.0137], ["N", 0.6688, 0.1717, 0.0123], ["N", 0.8383, 0.4973, 0.0142], ["N", 0.0006, 0.8326, 0.0146], ["N", 0.0098, 0.3287, 0.0112], ["Ga", 0.1665, 0.6659, 0.0538], ["Ga", 0.3314, 0.9986, 0.0553], ["Ga", 0.1665, 0.1662, 0.0549], ["Ga", 0.3326, 0.4998, 0.0536], ["Ga", 0.5009, 0.8328, 0.054], ["Ga", 0.4998, 0.3342, 0.054], ["Ga", 0.6643, 0.667, 0.0553], ["Ga", 0.8332, 0.9999, 0.054], ["Ga", 0.6684, 0.1682, 0.0542], ["Ga", 0.8345, 0.4971, 0.0553], ["Ga", 0.0031, 0.8364, 0.0555], ["Ga", 0.0023, 0.3325, 0.0528], ["N", 0.0, 0.5, 0.0677], ["N", 0.1667, 0.8333, 0.0677], ["N", 0.0, 0.0, 0.0677], ["N", 0.1667, 0.3333, 0.0677], ["N", 0.3333, 0.6667, 0.0677], ["N", 0.3333, 0.1667, 0.0677], ["N", 0.5, 0.5, 0.0677], ["N", 0.6667, 0.8333, 0.0677], ["N", 0.5, 0.0, 0.0677], ["N", 0.6667, 0.3333, 0.0677], ["N", 0.8333, 0.6667, 0.0677], ["N", 0.8333, 0.1667, 0.0677], ["Ga", 0.0, 0.5, 0.1087], ["Ga", 0.1667, 0.8333, 0.1087], ["Ga", 0.0, 0.0, 0.1087], ["Ga", 0.1667, 0.3333, 0.1087], ["Ga", 0.3333, 0.6667, 0.1087], ["Ga", 0.3333, 0.1667, 0.1087], ["Ga", 0.5, 0.5, 0.1087], ["Ga", 0.6667, 0.8333, 0.1087], ["Ga", 0.5, 0.0, 0.1087], ["Ga", 0.6667, 0.3333, 0.1087], ["Ga", 0.8333, 0.6667, 0.1087], ["Ga", 0.8333, 0.1667, 0.1087], ["N", 0.1667, 0.6667, 0.1221], ["N", 0.3333, 1.0, 0.1221], ["N", 0.1667, 0.1667, 0.1221], ["N", 0.3333, 0.5, 0.1221], ["N", 0.5, 0.8333, 0.1221], ["N", 0.5, 0.3333, 0.1221], ["N", 0.6667, 0.6667, 0.1221], ["N", 0.8333, 1.0, 0.1221], ["N", 0.6667, 0.1667, 0.1221], ["N", 0.8333, 0.5, 0.1221], ["N", 0.0, 0.8333, 0.1221], ["N", 1.0, 0.3333, 0.1221], ["Ga", 0.1667, 0.6667, 0.163], ["Ga", 0.3333, 1.0, 0.163], ["Ga", 0.1667, 0.1667, 0.163], ["Ga", 0.3333, 0.5, 0.163], ["Ga", 0.5, 0.8333, 0.163], ["Ga", 0.5, 0.3333, 0.163], ["Ga", 0.6667, 0.6667, 0.163], ["Ga", 0.8333, 1.0, 0.163], ["Ga", 0.6667, 0.1667, 0.163], ["Ga", 0.8333, 0.5, 0.163], ["Ga", 0.0, 0.8333, 0.163], ["Ga", 1.0, 0.3333, 0.163], ["N", 0.0, 0.5, 0.1764], ["N", 0.1667, 0.8333, 0.1764], ["N", 0.0, 0.0, 0.1764], ["N", 0.1667, 0.3333, 0.1764], ["N", 0.3333, 0.6667, 0.1764], ["N", 0.3333, 0.1667, 0.1764], ["N", 0.5, 0.5, 0.1764], ["N", 0.6667, 0.8333, 0.1764], ["N", 0.5, 0.0, 0.1764], ["N", 0.6667, 0.3333, 0.1764], ["N", 0.8333, 0.6667, 0.1764], ["N", 0.8333, 0.1667, 0.1764], ["Ga", 0.0, 0.5, 0.2173], ["Ga", 0.1667, 0.8333, 0.2173], ["Ga", 0.0, 0.0, 0.2173], ["Ga", 0.1667, 0.3333, 0.2173], ["Ga", 0.3333, 0.6667, 0.2173], ["Ga", 0.3333, 0.1667, 0.2173], ["Ga", 0.5, 0.5, 0.2173], ["Ga", 0.6667, 0.8333, 0.2173], ["Ga", 0.5, 0.0, 0.2173], ["Ga", 0.6667, 0.3333, 0.2173], ["Ga", 0.8333, 0.6667, 0.2173], ["Ga", 0.8333, 0.1667, 0.2173], ["N", 0.1667, 0.6667, 0.2307], ["N", 0.3333, 1.0, 0.2307], ["N", 0.1667, 0.1667, 0.2307], ["N", 0.3333, 0.5, 0.2307], ["N", 0.5, 0.8333, 0.2307], ["N", 0.5, 0.3333, 0.2307], ["N", 0.6667, 0.6667, 0.2307], ["N", 0.8333, 1.0, 0.2307], ["N", 0.6667, 0.1667, 0.2307], ["N", 0.8333, 0.5, 0.2307], ["N", 0.0, 0.8333, 0.2307], ["N", 1.0, 0.3333, 0.2307], ["H", 0.3333, 1.0, 0.2521], ["H", 0.1667, 0.1667, 0.2521], ["H", 0.3333, 0.5, 0.2521], ["H", 0.5, 0.8333, 0.2521], ["H", 0.6667, 0.6667, 0.2521], ["H", 0.6667, 0.1667, 0.2521], ["H", 0.8333, 0.5, 0.2521], ["H", 0.0, 0.8333, 0.2521], ["H", 1.0, 0.3333, 0.2521], ["O", 0.1295, 0.808, 0.9617], ["O", 0.3383, 0.6266, 0.9086], ["La", 0.194, 0.0238, 0.9374], ["In", 0.7055, 0.4477, 0.7159], ["O", 0.6607, 0.1817, 0.8696], ["O", 0.9566, 0.2812, 0.9035], ["La", 0.4598, 0.9731, 0.8826], ["La", 0.3711, 0.3723, 0.8241], ["In", 0.6499, 0.7893, 0.8711], ["In", 0.7564, 0.9227, 0.7143], ["In", 0.5087, 0.7023, 0.9356], ["O", 0.9552, 0.9763, 0.7271], ["La", 0.5906, 0.7212, 0.787], ["O", 0.6986, 0.1175, 0.8061], ["O", 0.5783, 0.3966, 0.8485], ["O", 0.1544, 0.6181, 0.864], ["O", 0.998, 0.9954, 0.9626], ["O", 0.2494, 0.4225, 0.7305], ["O", 0.8842, 0.5259, 0.9098], ["O", 0.9361, 0.6803, 0.8513], ["O", 0.1569, 0.8563, 0.7907], ["In", 0.5128, 0.4207, 0.8871], ["O", 0.4614, 0.2152, 0.8055], ["O", 0.2359, 0.1654, 0.7694], ["In", 0.0072, 0.8252, 0.6487], ["In", 0.6554, 0.1214, 0.7652], ["In", 0.4611, 0.2855, 0.7642], ["O", 0.6206, 0.6229, 0.9026], ["O", 0.7899, 0.955, 0.6719], ["O", 0.6574, 0.8442, 0.6221], ["O", 0.2297, 0.7196, 0.6807], ["O", 0.9868, 0.9794, 0.6266], ["O", 0.3491, 0.7006, 0.9614], ["In", 0.3328, 0.8374, 0.6461], ["La", 0.8046, 0.6492, 0.9364], ["In", 0.0502, 0.7035, 0.6992], ["O", 0.6211, 0.7269, 0.7328], ["O", 0.3026, 0.1418, 0.6232], ["O", 0.933, 0.8348, 0.9131], ["La", 0.1857, 0.4995, 0.6619], ["La", 0.1609, 0.6616, 0.9288], ["In", 0.6571, 0.0031, 0.6453], ["O", 0.6712, 0.3221, 0.756], ["O", 0.2625, 0.2848, 0.9667], ["O", 0.8513, 0.9415, 0.861], ["O", 0.4694, 0.7997, 0.8543], ["O", 0.0296, 0.2395, 0.6878], ["O", 0.6278, 0.3153, 0.6258], ["La", 0.1735, 0.172, 0.7187], ["La", 0.9572, 0.8368, 0.762], ["O", 0.337, 0.6685, 0.6269], ["O", 0.9804, 0.4803, 0.6916], ["La", 0.4714, 0.0754, 0.7039], ["O", 0.8291, 0.664, 0.6269], ["O", 0.1404, 0.6096, 0.7771], ["O", 0.7839, 0.6357, 0.7873], ["O", 0.5078, 0.9316, 0.6764], ["La", 0.9283, 0.4445, 0.8647], ["La", 0.8649, 0.0147, 0.9265], ["O", 0.8084, 0.4199, 0.821], ["In", 0.2853, 0.8329, 0.7585], ["O", 0.1659, 0.8562, 0.7294], ["O", 0.6784, 0.3891, 0.962], ["O", 0.4466, 0.4683, 0.7795], ["La", 0.0596, 0.8987, 0.8703], ["La", 0.183, 0.4311, 0.7734], ["In", 0.6238, 0.23, 0.8306], ["O", 0.1654, 0.8304, 0.6245], ["O", 0.4464, 0.052, 0.753], ["O", 0.1418, 0.1175, 0.8327], ["O", 0.8328, 0.1713, 0.6274], ["La", 0.2642, 0.745, 0.8209], ["La", 0.8194, 0.4503, 0.6511], ["La", 0.6307, 0.6791, 0.6537], ["O", 0.4002, 0.1307, 0.9676], ["O", 0.4596, 0.2534, 0.9117], ["O", 0.3011, 0.5399, 0.8204], ["In", 0.4631, 0.3308, 0.9508], ["O", 0.6921, 0.5335, 0.6787], ["O", 0.4918, 0.0011, 0.6232], ["O", 0.7157, 0.0774, 0.7275], ["O", 0.6218, 0.8885, 0.9071], ["O", 0.6991, 0.2757, 0.694], ["O", 0.1026, 0.1027, 0.901], ["O", 0.8161, 0.1465, 0.9607], ["O", 0.4299, 0.8026, 0.7802], ["In", 0.7537, 0.5862, 0.8297], ["O", 0.3085, 0.1344, 0.6889], ["O", 0.8881, 0.6169, 0.7326], ["O", 0.0183, 0.4983, 0.6271], ["O", 0.9902, 0.486, 0.9602], ["O", 0.3194, 0.3971, 0.8723], ["In", 0.2523, 0.0502, 0.8084], ["O", 0.0197, 0.2999, 0.8435], ["La", 0.8908, 0.4926, 0.775], ["In", 0.8895, 0.283, 0.7118], ["In", 0.3241, 0.5885, 0.8663], ["O", 0.1557, 0.311, 0.629], ["O", 0.4103, 0.5229, 0.6771], ["In", 0.0984, 0.2536, 0.8785], ["La", 0.8891, 0.0775, 0.8224], ["O", 0.4892, 0.3676, 0.7237], ["O", 0.6943, 0.8211, 0.9596], ["O", 0.8191, 0.9127, 0.7872], ["O", 0.9458, 0.3215, 0.7551], ["O", 0.5349, 0.5402, 0.9606], ["O", 0.2405, 0.8892, 0.905], ["In", 0.4558, 0.539, 0.7187], ["In", 0.9812, 0.1357, 0.6491], ["O", 0.6061, 0.6524, 0.8361], ["La", 0.4237, 0.3062, 0.6509], ["La", 0.8042, 0.3103, 0.9325], ["O", 0.5043, 0.5049, 0.6233], ["O", 0.3131, 0.9619, 0.8439]]}, "structure_after_r2scan": {"lattice_angstrom": [[9.567, 5.524, 0.0], [-9.567, 5.524, 0.0], [0.0, 0.0, 47.798]], "sites_fractional": [["Ga", 0.0053, 0.4972, 0.5881], ["Ga", 0.1697, 0.8315, 0.5814], ["Ga", 0.999, 0.9935, 0.5878], ["Ga", 0.1648, 0.3257, 0.5899], ["Ga", 0.3326, 0.6635, 0.5885], ["Ga", 0.3274, 0.1574, 0.5853], ["Ga", 0.5004, 0.4991, 0.5863], ["Ga", 0.6637, 0.8308, 0.5855], ["Ga", 0.4983, 0.9983, 0.5851], ["Ga", 0.6556, 0.3259, 0.5882], ["Ga", 0.8322, 0.6611, 0.5871], ["Ga", 0.8321, 0.1654, 0.5882], ["N", 0.1669, 0.6608, 0.5726], ["N", 0.3358, 0.9992, 0.5707], ["N", 0.1603, 0.1613, 0.5736], ["N", 0.329, 0.4948, 0.5749], ["N", 0.4961, 0.8288, 0.5729], ["N", 0.4948, 0.3295, 0.573], ["N", 0.6688, 0.6654, 0.5732], ["N", 0.8343, 0.9995, 0.5744], ["N", 0.6678, 0.1663, 0.5739], ["N", 0.8318, 0.4929, 0.5753], ["N", 0.997, 0.8288, 0.5732], ["N", 0.0007, 0.3283, 0.5747], ["Ga", 0.1669, 0.6644, 0.5323], ["Ga", 0.3347, 0.0011, 0.5311], ["Ga", 0.1654, 0.1666, 0.533], ["Ga", 0.332, 0.499, 0.5336], ["Ga", 0.4987, 0.8322, 0.5325], ["Ga", 0.4997, 0.333, 0.5327], ["Ga", 0.6671, 0.6665, 0.5326], ["Ga", 0.8341, 0.0007, 0.5332], ["Ga", 0.6675, 0.1673, 0.533], ["Ga", 0.8332, 0.4986, 0.5337], ["Ga", 0.9985, 0.8331, 0.5323], ["Ga", 0.0006, 0.3325, 0.5336], ["N", 0.0, 0.5, 0.5193], ["N", 0.1667, 0.8333, 0.5193], ["N", 0.0, 0.0, 0.5193], ["N", 0.1667, 0.3333, 0.5193], ["N", 0.3333, 0.6667, 0.5193], ["N", 0.3333, 0.1667, 0.5193], ["N", 0.5, 0.5, 0.5193], ["N", 0.6667, 0.8333, 0.5193], ["N", 0.5, 0.0, 0.5193], ["N", 0.6667, 0.3333, 0.5193], ["N", 0.8333, 0.6667, 0.5193], ["N", 0.8333, 0.1667, 0.5193], ["Ga", 0.0, 0.5, 0.4783], ["Ga", 0.1667, 0.8333, 0.4783], ["Ga", 0.0, 0.0, 0.4783], ["Ga", 0.1667, 0.3333, 0.4783], ["Ga", 0.3333, 0.6667, 0.4783], ["Ga", 0.3333, 0.1667, 0.4783], ["Ga", 0.5, 0.5, 0.4783], ["Ga", 0.6667, 0.8333, 0.4783], ["Ga", 0.5, 0.0, 0.4783], ["Ga", 0.6667, 0.3333, 0.4783], ["Ga", 0.8333, 0.6667, 0.4783], ["Ga", 0.8333, 0.1667, 0.4783], ["N", 0.1667, 0.6667, 0.4649], ["N", 0.3333, 1.0, 0.4649], ["N", 0.1667, 0.1667, 0.4649], ["N", 0.3333, 0.5, 0.4649], ["N", 0.5, 0.8333, 0.4649], ["N", 0.5, 0.3333, 0.4649], ["N", 0.6667, 0.6667, 0.4649], ["N", 0.8333, 1.0, 0.4649], ["N", 0.6667, 0.1667, 0.4649], ["N", 0.8333, 0.5, 0.4649], ["N", 0.0, 0.8333, 0.4649], ["N", 1.0, 0.3333, 0.4649], ["Ga", 0.1667, 0.6667, 0.424], ["Ga", 0.3333, 1.0, 0.424], ["Ga", 0.1667, 0.1667, 0.424], ["Ga", 0.3333, 0.5, 0.424], ["Ga", 0.5, 0.8333, 0.424], ["Ga", 0.5, 0.3333, 0.424], ["Ga", 0.6667, 0.6667, 0.424], ["Ga", 0.8333, 1.0, 0.424], ["Ga", 0.6667, 0.1667, 0.424], ["Ga", 0.8333, 0.5, 0.424], ["Ga", 0.0, 0.8333, 0.424], ["Ga", 1.0, 0.3333, 0.424], ["N", 0.0, 0.5, 0.4106], ["N", 0.1667, 0.8333, 0.4106], ["N", 0.0, 0.0, 0.4106], ["N", 0.1667, 0.3333, 0.4106], ["N", 0.3333, 0.6667, 0.4106], ["N", 0.3333, 0.1667, 0.4106], ["N", 0.5, 0.5, 0.4106], ["N", 0.6667, 0.8333, 0.4106], ["N", 0.5, 0.0, 0.4106], ["N", 0.6667, 0.3333, 0.4106], ["N", 0.8333, 0.6667, 0.4106], ["N", 0.8333, 0.1667, 0.4106], ["Ga", 0.0, 0.5, 0.3697], ["Ga", 0.1667, 0.8333, 0.3697], ["Ga", 0.0, 0.0, 0.3697], ["Ga", 0.1667, 0.3333, 0.3697], ["Ga", 0.3333, 0.6667, 0.3697], ["Ga", 0.3333, 0.1667, 0.3697], ["Ga", 0.5, 0.5, 0.3697], ["Ga", 0.6667, 0.8333, 0.3697], ["Ga", 0.5, 0.0, 0.3697], ["Ga", 0.6667, 0.3333, 0.3697], ["Ga", 0.8333, 0.6667, 0.3697], ["Ga", 0.8333, 0.1667, 0.3697], ["N", 0.1667, 0.6667, 0.3563], ["N", 0.3333, 1.0, 0.3563], ["N", 0.1667, 0.1667, 0.3563], ["N", 0.3333, 0.5, 0.3563], ["N", 0.5, 0.8333, 0.3563], ["N", 0.5, 0.3333, 0.3563], ["N", 0.6667, 0.6667, 0.3563], ["N", 0.8333, 1.0, 0.3563], ["N", 0.6667, 0.1667, 0.3563], ["N", 0.8333, 0.5, 0.3563], ["N", 0.0, 0.8333, 0.3563], ["N", 1.0, 0.3333, 0.3563], ["H", 0.3333, 1.0, 0.3349], ["H", 0.1667, 0.1667, 0.3349], ["H", 0.3333, 0.5, 0.3349], ["H", 0.5, 0.8333, 0.3349], ["H", 0.6667, 0.6667, 0.3349], ["H", 0.6667, 0.1667, 0.3349], ["H", 0.8333, 0.5, 0.3349], ["H", 0.0, 0.8333, 0.3349], ["H", 1.0, 0.3333, 0.3349], ["Ga", 0.0068, 0.4971, 0.9986], ["Ga", 0.163, 0.8285, 0.9991], ["Ga", 0.0001, 0.0024, 0.9999], ["Ga", 0.1839, 0.3286, 0.9965], ["Ga", 0.3356, 0.672, 0.9985], ["Ga", 0.3354, 0.1615, 0.0022], ["Ga", 0.5043, 0.5137, 0.9997], ["Ga", 0.676, 0.84, 0.9972], ["Ga", 0.5003, 0.0033, 0.0054], ["Ga", 0.6664, 0.342, 0.9993], ["Ga", 0.8372, 0.6666, 0.0095], ["Ga", 0.8372, 0.1678, 0.9985], ["N", 0.1676, 0.666, 0.0132], ["N", 0.3297, 0.991, 0.0153], ["N", 0.169, 0.1611, 0.0146], ["N", 0.336, 0.5059, 0.0127], ["N", 0.5078, 0.8379, 0.0125], ["N", 0.5006, 0.341, 0.0135], ["N", 0.672, 0.6735, 0.0141], ["N", 0.834, 0.0025, 0.0135], ["N", 0.6686, 0.1738, 0.0125], ["N", 0.8388, 0.499, 0.0141], ["N", 0.0019, 0.836, 0.0145], ["N", 0.0101, 0.3307, 0.0114], ["Ga", 0.1669, 0.6665, 0.0537], ["Ga", 0.3317, 0.9985, 0.0554], ["Ga", 0.1665, 0.1668, 0.0544], ["Ga", 0.3322, 0.4999, 0.0534], ["Ga", 0.5009, 0.8323, 0.054], ["Ga", 0.5, 0.3349, 0.0541], ["Ga", 0.6648, 0.6676, 0.0552], ["Ga", 0.8332, 0.0002, 0.0538], ["Ga", 0.6685, 0.1687, 0.0542], ["Ga", 0.8345, 0.4974, 0.0552], ["Ga", 0.0031, 0.8368, 0.0552], ["Ga", 0.0026, 0.3327, 0.0527], ["N", 0.0, 0.5, 0.0677], ["N", 0.1667, 0.8333, 0.0677], ["N", 0.0, 0.0, 0.0677], ["N", 0.1667, 0.3333, 0.0677], ["N", 0.3333, 0.6667, 0.0677], ["N", 0.3333, 0.1667, 0.0677], ["N", 0.5, 0.5, 0.0677], ["N", 0.6667, 0.8333, 0.0677], ["N", 0.5, 0.0, 0.0677], ["N", 0.6667, 0.3333, 0.0677], ["N", 0.8333, 0.6667, 0.0677], ["N", 0.8333, 0.1667, 0.0677], ["Ga", 0.0, 0.5, 0.1087], ["Ga", 0.1667, 0.8333, 0.1087], ["Ga", 0.0, 0.0, 0.1087], ["Ga", 0.1667, 0.3333, 0.1087], ["Ga", 0.3333, 0.6667, 0.1087], ["Ga", 0.3333, 0.1667, 0.1087], ["Ga", 0.5, 0.5, 0.1087], ["Ga", 0.6667, 0.8333, 0.1087], ["Ga", 0.5, 0.0, 0.1087], ["Ga", 0.6667, 0.3333, 0.1087], ["Ga", 0.8333, 0.6667, 0.1087], ["Ga", 0.8333, 0.1667, 0.1087], ["N", 0.1667, 0.6667, 0.1221], ["N", 0.3333, 1.0, 0.1221], ["N", 0.1667, 0.1667, 0.1221], ["N", 0.3333, 0.5, 0.1221], ["N", 0.5, 0.8333, 0.1221], ["N", 0.5, 0.3333, 0.1221], ["N", 0.6667, 0.6667, 0.1221], ["N", 0.8333, 1.0, 0.1221], ["N", 0.6667, 0.1667, 0.1221], ["N", 0.8333, 0.5, 0.1221], ["N", 0.0, 0.8333, 0.1221], ["N", 1.0, 0.3333, 0.1221], ["Ga", 0.1667, 0.6667, 0.163], ["Ga", 0.3333, 1.0, 0.163], ["Ga", 0.1667, 0.1667, 0.163], ["Ga", 0.3333, 0.5, 0.163], ["Ga", 0.5, 0.8333, 0.163], ["Ga", 0.5, 0.3333, 0.163], ["Ga", 0.6667, 0.6667, 0.163], ["Ga", 0.8333, 1.0, 0.163], ["Ga", 0.6667, 0.1667, 0.163], ["Ga", 0.8333, 0.5, 0.163], ["Ga", 0.0, 0.8333, 0.163], ["Ga", 1.0, 0.3333, 0.163], ["N", 0.0, 0.5, 0.1764], ["N", 0.1667, 0.8333, 0.1764], ["N", 0.0, 0.0, 0.1764], ["N", 0.1667, 0.3333, 0.1764], ["N", 0.3333, 0.6667, 0.1764], ["N", 0.3333, 0.1667, 0.1764], ["N", 0.5, 0.5, 0.1764], ["N", 0.6667, 0.8333, 0.1764], ["N", 0.5, 0.0, 0.1764], ["N", 0.6667, 0.3333, 0.1764], ["N", 0.8333, 0.6667, 0.1764], ["N", 0.8333, 0.1667, 0.1764], ["Ga", 0.0, 0.5, 0.2173], ["Ga", 0.1667, 0.8333, 0.2173], ["Ga", 0.0, 0.0, 0.2173], ["Ga", 0.1667, 0.3333, 0.2173], ["Ga", 0.3333, 0.6667, 0.2173], ["Ga", 0.3333, 0.1667, 0.2173], ["Ga", 0.5, 0.5, 0.2173], ["Ga", 0.6667, 0.8333, 0.2173], ["Ga", 0.5, 0.0, 0.2173], ["Ga", 0.6667, 0.3333, 0.2173], ["Ga", 0.8333, 0.6667, 0.2173], ["Ga", 0.8333, 0.1667, 0.2173], ["N", 0.1667, 0.6667, 0.2307], ["N", 0.3333, 1.0, 0.2307], ["N", 0.1667, 0.1667, 0.2307], ["N", 0.3333, 0.5, 0.2307], ["N", 0.5, 0.8333, 0.2307], ["N", 0.5, 0.3333, 0.2307], ["N", 0.6667, 0.6667, 0.2307], ["N", 0.8333, 1.0, 0.2307], ["N", 0.6667, 0.1667, 0.2307], ["N", 0.8333, 0.5, 0.2307], ["N", 0.0, 0.8333, 0.2307], ["N", 1.0, 0.3333, 0.2307], ["H", 0.3333, 1.0, 0.2521], ["H", 0.1667, 0.1667, 0.2521], ["H", 0.3333, 0.5, 0.2521], ["H", 0.5, 0.8333, 0.2521], ["H", 0.6667, 0.6667, 0.2521], ["H", 0.6667, 0.1667, 0.2521], ["H", 0.8333, 0.5, 0.2521], ["H", 0.0, 0.8333, 0.2521], ["H", 1.0, 0.3333, 0.2521], ["O", 0.1329, 0.8217, 0.9617], ["O", 0.346, 0.6754, 0.9055], ["La", 0.1902, 0.0403, 0.9366], ["In", 0.7051, 0.4443, 0.7172], ["O", 0.6354, 0.1823, 0.8718], ["O", 0.9562, 0.3017, 0.9009], ["La", 0.4464, 0.9724, 0.8831], ["La", 0.3638, 0.3838, 0.8227], ["In", 0.652, 0.8097, 0.8698], ["In", 0.7429, 0.9214, 0.7171], ["In", 0.5064, 0.7159, 0.9343], ["O", 0.9405, 0.9683, 0.7283], ["La", 0.5738, 0.7239, 0.7886], ["O", 0.6948, 0.1429, 0.805], ["O", 0.5576, 0.3992, 0.8491], ["O", 0.156, 0.6343, 0.8597], ["O", 0.9929, 0.9996, 0.9623], ["O", 0.2406, 0.4177, 0.7269], ["O", 0.8918, 0.5453, 0.911], ["O", 0.9252, 0.6913, 0.8524], ["O", 0.1427, 0.8697, 0.7898], ["In", 0.49, 0.4262, 0.8873], ["O", 0.4539, 0.2239, 0.8044], ["O", 0.2305, 0.1849, 0.7695], ["In", 0.0286, 0.8147, 0.6434], ["In", 0.5974, 0.0784, 0.7672], ["In", 0.4554, 0.2916, 0.7627], ["O", 0.6026, 0.6303, 0.9022], ["O", 0.7754, 0.9453, 0.674], ["O", 0.6545, 0.8328, 0.6234], ["O", 0.1418, 0.7409, 0.6702], ["O", 0.9852, 0.9676, 0.6282], ["O", 0.3471, 0.7046, 0.9612], ["In", 0.3293, 0.8394, 0.645], ["La", 0.7922, 0.6611, 0.935], ["In", 0.0143, 0.6642, 0.7052], ["O", 0.6115, 0.7268, 0.735], ["O", 0.3006, 0.1334, 0.6223], ["O", 0.9113, 0.8452, 0.9109], ["La", 0.1885, 0.4915, 0.6606], ["La", 0.1558, 0.6754, 0.9293], ["In", 0.648, 0.9885, 0.6468], ["O", 0.6577, 0.3086, 0.7552], ["O", 0.2513, 0.2987, 0.9636], ["O", 0.8489, 0.9621, 0.8571], ["O", 0.4722, 0.8206, 0.851], ["O", 0.0216, 0.2269, 0.688], ["O", 0.6276, 0.3202, 0.6266], ["La", 0.1603, 0.157, 0.7197], ["La", 0.9286, 0.8164, 0.7638], ["O", 0.3258, 0.6642, 0.6275], ["O", 0.0, 0.4725, 0.6935], ["La", 0.4773, 0.091, 0.7023], ["O", 0.8418, 0.6578, 0.6267], ["O", 0.1398, 0.6254, 0.774], ["O", 0.763, 0.6239, 0.7889], ["O", 0.4809, 0.9152, 0.6773], ["La", 0.9308, 0.4633, 0.8653], ["La", 0.8621, 0.0286, 0.9262], ["O", 0.7935, 0.4248, 0.8249], ["In", 0.2609, 0.8401, 0.757], ["O", 0.1327, 0.8468, 0.7274], ["O", 0.6731, 0.3918, 0.962], ["O", 0.4413, 0.4778, 0.7751], ["La", 0.0525, 0.9124, 0.8693], ["La", 0.1855, 0.4431, 0.7705], ["In", 0.6058, 0.2343, 0.8326], ["O", 0.1849, 0.8424, 0.6189], ["O", 0.4118, 0.0602, 0.7492], ["O", 0.1436, 0.1463, 0.832], ["O", 0.8275, 0.1617, 0.6285], ["La", 0.26, 0.764, 0.8193], ["La", 0.8251, 0.4336, 0.6506], ["La", 0.653, 0.6796, 0.6549], ["O", 0.3892, 0.137, 0.9672], ["O", 0.4364, 0.261, 0.9122], ["O", 0.3155, 0.568, 0.8161], ["In", 0.4567, 0.3391, 0.9517], ["O", 0.7902, 0.5907, 0.6836], ["O", 0.4972, 0.0011, 0.6233], ["O", 0.6994, 0.076, 0.7292], ["O", 0.627, 0.9047, 0.9061], ["O", 0.7077, 0.282, 0.6928], ["O", 0.092, 0.1146, 0.8996], ["O", 0.8126, 0.1563, 0.9608], ["O", 0.4431, 0.857, 0.7775], ["In", 0.7405, 0.5901, 0.8317], ["O", 0.3029, 0.1348, 0.688], ["O", 0.8775, 0.5936, 0.7394], ["O", 0.0217, 0.4881, 0.6265], ["O", 0.9962, 0.4927, 0.9608], ["O", 0.3052, 0.4137, 0.8709], ["In", 0.242, 0.0646, 0.8075], ["O", 0.0105, 0.3158, 0.84], ["La", 0.8676, 0.4574, 0.7789], ["In", 0.8877, 0.2744, 0.714], ["In", 0.3293, 0.6111, 0.8641], ["O", 0.1584, 0.3055, 0.63], ["O", 0.4288, 0.5391, 0.6771], ["In", 0.0856, 0.2588, 0.8746], ["La", 0.8819, 0.0961, 0.8182], ["O", 0.4926, 0.3709, 0.7205], ["O", 0.6912, 0.8295, 0.959], ["O", 0.7989, 0.9098, 0.7868], ["O", 0.9525, 0.3191, 0.756], ["O", 0.534, 0.5489, 0.9609], ["O", 0.2228, 0.8991, 0.9038], ["In", 0.4511, 0.5377, 0.72], ["In", 0.9742, 0.1242, 0.6499], ["O", 0.5959, 0.6594, 0.8373], ["La", 0.4083, 0.3008, 0.6493], ["La", 0.8112, 0.3274, 0.9331], ["O", 0.514, 0.5099, 0.6242], ["O", 0.2993, 0.9725, 0.8424]]}, "definitions": "The barrier for holes is the channel's valence edge less the insulator's, and that for electrons is the insulator's conduction edge less the channel's. By our own rule, the glass's valence edge passes over one filled level for every 20 anions, which in oxides usually puts it 0.2 to 0.7 eV under the highest, and with nitrogen can put it further. Its conduction edge passes over up to as many empty levels that are spread over fewer than ten atoms.", "run_times": ["r²SCAN and HSE06 on the channel's crystal (4 atoms): 11 s on 16 vCPUs (Intel Xeon).", "melt, quench and vibrations of the glass with PET-MAD, 6 runs (100 atoms): 862 to 1,964 s each on 4 vCPUs (AMD EPYC, Intel Xeon).", "r²SCAN relaxation of the glass in the DFT code, 6 runs (100 atoms): 172 to 938 s each on 16 vCPUs (AMD EPYC, Intel Xeon).", "levels of the glass in the DFT code, once with HSE06 and twice with dielectric-dependent PBE0, 6 runs (100 atoms): 306 to 519 s each on 16 vCPUs (AMD EPYC, Intel Xeon).", "melt and quench of the insulator on the channel with PET-MAD, 10 runs (282 atoms): 583 to 1,349 s each on 16 vCPUs (AMD EPYC, Intel Xeon).", "r²SCAN relaxation of the stack in the DFT code, 10 runs (372 atoms): 438 to 1,055 s each on 16 vCPUs (AMD EPYC, Intel Xeon)."]}